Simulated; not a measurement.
{"material": "Pt₁₃In₉", "family": "compounds of solder joints and wire bonds", "design": {"compound": "Pt13In9", "pad": "Pt", "solder": "In"}, "formula": "Pt13In9", "started_from": "a structure of the plain compound from a list of calculated crystals, which a learned potential may have relaxed", "space_group_of_that_start": "C2/m", "method": "r²SCAN, at 0 K, with the cell and atoms relaxed and without spin–orbit coupling", "check_against_measurements": {"summary": "For plain compounds the change of volume passed its check against diffraction, where differences between two missed by 1.6 percentage points (root mean square, 106 crystals), or 2.1 for those of Fe and Co (19). Differences in the heat missed calorimetry's by 11 kJ for each mole of atoms on 44 crystals, and by 9 on 8 of Fe and Co. Young's modulus was compared with measurements on 15, one of them calculated in another structure, while Fe₃Al, tried later, gave no value. The energy above rivals is unchecked.", "properties": {"change of volume": {"bar": "met", "least_change_taken_as_resolved": "2.2 percentage points"}, "heat of reaction": {"bar": "missed, with an error in a change of 11 kJ for each mole of atoms, against a bar of 8 and 27 for predicting no change", "least_change_taken_as_resolved": "11.1 kJ/mol of atoms"}, "Young's modulus": {"bar": "missed, with an error in a ratio of a factor of 1.33, against a bar of 1.22 and 1.58 for predicting no change", "least_change_taken_as_resolved": "34%"}}}, "warnings": "The compound is in the lowest of the ordered structures that were tried, which isn't always the one that is known, and it may form only when hot or under pressure. Most measured compounds of Cu, Ni, Fe and Co give out more heat than is calculated, so a positive heat needn't mean that one doesn't form. The rivals are the elements and a list of binary compounds, calculated in the same way, with no solid solutions or ternary compounds. Phonons aren't tested.", "volume_change_on_forming_from_the_solid_elements_percent": -10.6, "heat_of_formation_kJ_per_mole_of_atoms": -50.95, "energy_above_its_rivals_kJ_per_mole_of_atoms": 5.33, "rivals_lowest_mixture_by_shares_of_the_atoms": {"Pt3In2": 0.966, "PtIn2": 0.034}, "largest_move_of_an_atom_on_relaxing_angstrom": 0.03, "largest_strain_of_the_cells_shape_percent": 0.2, "passes_the_test_of_stability": true, "test_of_stability": "On relaxing, no atom moves by over 0.6 Å and the cell's shape strains by at most 12%. The crystal also lies at most 5 kJ for each mole of atoms above its rivals, or, if the compound without additives already lies above its own rivals, at most 5 kJ more than that.", "volume_cubic_angstrom_per_atom": 17.686, "density_g_per_cm3": 15.234, "structure_before_relaxing": {"cell_angstrom": [[5.68, -4.493, 0.0], [5.68, 4.493, 0.0], [-5.5908, 0.0, 7.8577]], "symbols": ["In", "In", "In", "In", "In", "In", "In", "In", "In", "Pt", "Pt", "Pt", "Pt", "Pt", "Pt", "Pt", "Pt", "Pt", "Pt", "Pt", "Pt", "Pt"], "fractional_positions": [[0.29689, 0.29689, 0.8319], [0.17471, 0.7471, 0.68942], [0.82243, 0.82243, 0.88239], [0.17757, 0.17757, 0.11761], [0.5, 0.5, 0.5], [0.70311, 0.70311, 0.1681], [0.7471, 0.17471, 0.68942], [0.2529, 0.82529, 0.31058], [0.82529, 0.2529, 0.31058], [0.06266, 0.54269, 0.34032], [0.54269, 0.06266, 0.34032], [0.54616, 0.54616, 0.82359], [0.74439, 0.74439, 0.49284], [0.93734, 0.45731, 0.65968], [0.24773, 0.75227, 0.0], [0.25561, 0.25561, 0.50716], [0.45384, 0.45384, 0.17641], [0.75227, 0.24773, 0.0], [-0.0, -0.0, 0.5], [0.45731, 0.93734, 0.65968], [0.5, -0.0, 0.0], [0.0, 0.5, 0.0]]}, "structure_after_relaxing": {"cell_angstrom": [[5.6299, -4.4369, -0.0037], [5.6299, 4.4369, -0.0037], [-5.5467, 0.0, 7.7921]], "symbols": ["In", "In", "In", "In", "In", "In", "In", "In", "In", "Pt", "Pt", "Pt", "Pt", "Pt", "Pt", "Pt", "Pt", "Pt", "Pt", "Pt", "Pt", "Pt"], "fractional_positions": [[0.29785, 0.29785, 0.8342], [0.17565, 0.75089, 0.69062], [0.8204, 0.8204, 0.87927], [0.1796, 0.1796, 0.12073], [0.5, 0.5, 0.5], [0.70215, 0.70215, 0.1658], [0.75089, 0.17565, 0.69062], [0.24911, 0.82435, 0.30938], [0.82435, 0.24911, 0.30938], [0.06012, 0.5426, 0.3415], [0.5426, 0.06012, 0.3415], [0.54446, 0.54446, 0.82156], [0.74463, 0.74463, 0.49331], [0.93988, 0.4574, 0.6585], [0.246, 0.754, 0.0], [0.25537, 0.25537, 0.50669], [0.45554, 0.45554, 0.17844], [0.754, 0.246, 0.0], [0.0, 0.0, 0.5], [0.4574, 0.93988, 0.6585], [0.5, 0.0, 0.0], [0.0, 0.5, 0.0]]}, "hill_moduli_GPa": {"young": 126.2, "bulk": 167.5, "shear": 45.9}, "elastic_constants_in_the_relaxed_structures_axes_GPa": [[275.2, 112.5, 119.5, 0.0, 6.4, -0.0], [112.5, 237.9, 146.9, 0.0, 7.0, -0.0], [119.5, 146.9, 236.9, 0.0, -10.5, -0.0], [0.0, 0.0, 0.0, 53.6, -0.0, 6.8], [6.4, 7.0, -10.5, -0.0, 29.7, -0.0], [-0.0, -0.0, -0.0, 6.8, -0.0, 39.5]], "elasticity": "Voigt order xx, yy, zz, yz, xz, xy, with engineering shears, from stresses under strains of about 1% with the atoms relaxed. The moduli are Hill's means for random grains.", "run_times": ["r²SCAN relaxation of the cell, 2 runs (22 atoms): 96 to 178 s each on 16 vCPUs (AMD EPYC).", "r²SCAN relaxation in a strained cell, 10 runs (22 atoms): 201 to 610 s each on 16 vCPUs (AMD EPYC, Intel Xeon).", "r²SCAN bands in the DFT code (22 atoms): 37 s on 16 vCPUs (AMD EPYC)."]}